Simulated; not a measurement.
{"formula": "Y11Cu4Zn9", "space_group": "Cmmm", "property": "relaxed structure and formation energy", "method": {"name": "r²SCAN", "program": "dft", "known_error": "On alloys and other crystals with few anions or none in our tests, it missed measured formation enthalpies by 0.05 eV per atom and volumes by 1.5% on average. Its competing phases and elements may have used any of our builds. Put on one zero, their energies agreed within 0.13 meV per atom in nine of ten, but about one magnetic run in fifty ended in another state."}, "notes": ["A learned potential took the relaxation's first steps, and DFT finished it. No distortion of lower symmetry was looked for, except any that an order of spins or orbitals brings, so the crystal may be unstable against one.", "The hull is built from a list of measured and predicted phases of these elements, in the same method. Most of those were relaxed by a learned potential and then loosely by DFT, which in a few left the potential's cell as it was.", "In our tests the cohesive energies of 22 transition metals missed by 0.4 eV per atom on average, and a compound carries its elements' errors in proportion.", "The states at the Fermi level are averaged over about 0.1 eV.", "A label such as Y1 counts that element's sites, in the structure's order.", "The formation energy is relative to hcp Y (ferromagnetic in r²SCAN, unlike the real metal; the moments lower that metal by about 40 meV per Y atom), fcc Cu and hcp Zn.", "Our list of phases has no other structure of this formula, so none was compared."], "structure": {"cell": {"a": 13.854, "b": 20.821, "c": 3.575}, "sites": [["Y", "2a", 0, 0, 0], ["Y", "4g", 0.2929, 0, 0], ["Y", "4i", 0, 0.1691, 0], ["Y", "4i", 0, 0.3674, 0], ["Y", "8p", 0.2414, 0.171, 0], ["Cu", "8q", 0.1499, 0.4013, 0.5], ["Zn", "2c", 0.5, 0, 0.5], ["Zn", "8q", 0.1023, 0.2667, 0.5], ["Zn", "8q", 0.1434, 0.0712, 0.5]], "relaxed_in": "r²SCAN", "before_relaxation": {"source": "a calculated one from the Alexandria database", "space_group": "Cmmm", "cell": {"a": 13.925, "b": 20.86, "c": 3.619}, "sites": [["Y", "2a", 0, 0, 0], ["Y", "4g", 0.2869, 0, 0], ["Y", "4i", 0, 0.1682, 0], ["Y", "4i", 0, 0.3639, 0], ["Y", "8p", 0.243, 0.1708, 0], ["Cu", "8q", 0.1473, 0.4033, 0.5], ["Zn", "2c", 0.5, 0, 0.5], ["Zn", "8q", 0.1044, 0.2639, 0.5], ["Zn", "8q", 0.1401, 0.0734, 0.5]]}}, "values": {"formation_energy_eV_per_atom": -0.318, "energy_above_hull_meV_per_atom": 36, "cohesive_energy_eV_per_atom": 3.41, "band_gap_eV": 0.0, "states_at_fermi_level_per_eV_per_atom": 0.69, "unenhanced_sommerfeld_coefficient_mJ_per_K2_per_mol_of_atoms": 1.64, "density_g_per_cm3": 5.86, "volume_Å3_per_atom": 21.48, "magnetic_order": "none", "dimensions_of_bonding": 3, "is_polar": false, "nearest_neighbours_Å": {"Y–Cu": 2.78, "Zn–Zn": 2.83, "Cu–Zn": 2.88, "Y–Zn": 3.05}, "neighbours": {"Y1": "8 Zn at 3.06 Å and 4 Y (2 at 3.52 and 2 at 3.57 Å)", "Y2 and Y4": "4 Cu at 2.83 to 2.84 Å, 6 Zn at 3.10 to 3.38 Å and 4 Y at 3.57 to 3.67 Å", "Y3": "8 Zn (4 at 3.05 and 4 at 3.36 Å) and 5 Y (2 at 3.34, 1 at 3.52 and 2 at 3.57 Å)", "Y5": "2 Cu at 2.78 Å, 6 Zn (2 at 3.06, 2 at 3.09 and 2 at 3.30 Å) and 6 Y at 3.30 to 3.67 Å", "Cu": "6 Y (2 at 2.78, 2 at 2.83 and 2 at 2.84 Å) and 3 Zn (1 at 2.88 and 2 at 2.92 Å)", "Zn1": "4 Cu at 2.92 Å and 8 Y (4 at 3.29 and 4 at 3.38 Å)", "Zn2 and Zn3": "1 Zn at 2.83 to 2.97 Å, 1 Cu at 2.88 to 2.92 Å and 8 Y at 3.05 to 3.36 Å"}, "shortest_distances_of_other_pairs_Å": {"Cu–Cu": 3.57}, "lowest_mixture_of_other_formulas": [{"formula": "YZn", "space_group": "Pm-3m", "share_of_atoms": 0.417, "formation_energy_eV_per_atom": -0.385, "structure_is_from": "the Materials Project"}, {"formula": "YCu", "space_group": "Pnma", "share_of_atoms": 0.333, "formation_energy_eV_per_atom": -0.242, "structure_is_from": "the Materials Project"}, {"formula": "YZn2", "space_group": "Imma", "share_of_atoms": 0.25, "formation_energy_eV_per_atom": -0.453, "structure_is_by_analogy": true}], "energy_above_that_mixture_meV_per_atom": 36}, "notes_on_the_results": {"notes": ["No lower state came from starting with parallel spins."]}, "run_times": {"relaxation_and_ground_state": ["The learned potential PET-MAD, first guess at the structure, which DFT may not use (24 atoms): 13 s on 4 vCPUs (AMD EPYC).", "r²SCAN single point, 2 runs (24 atoms): 41 s (64 k-points, light settings) and 1.8 min (20 k-points, spin-polarised) on 4 vCPUs (Intel Xeon).", "r²SCAN single point, 3 runs (24 atoms): from 21 s (64 k-points, spin-polarised, light settings) to 42 s (168 k-points) on 16 vCPUs (Intel Xeon), summing to 96 s.", "r²SCAN relaxation (24 atoms, 99 k-points, 5 steps): 75 s on 16 vCPUs (Intel Xeon).", "r²SCAN single point with band energies (24 atoms, 108 k-points, bands at 104 k-points): 57 s on 16 vCPUs (Intel Xeon).", "Together these used 72 vCPU-minutes."]}}